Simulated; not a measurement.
{"formula": "CuInHfS3", "space_group": "Cmcm", "property": "quasiparticle band gap", "method": {"name": "G₀W₀ from r²SCAN with the DFT code's correction for the incomplete basis, without phonons or spin–orbit coupling, but for the values that name the coupling", "program": "The DFT code, with the basis correction from", "known_error": "In our tests on 40 compounds of Cu, G₀W₀ from r²SCAN with the basis correction and the self-energy's diagonal alone missed 26 measured band gaps by 0.3 eV on average (by 14% in the median) and by 0.8 at worst, and was too wide in 6 and too narrow in 20. It lay from 0.19 eV below to 0.78 eV above the 14 measured optical gaps, which excitons can lower, and differed from them by 7% in the median. Spin–orbit coupling was included in those tests."}, "notes": ["For the gap with spin–orbit coupling, each band edge is moved as the coupling moves it in r²SCAN.", "Coordinates of k are in the reciprocal axes of the conventional cell."], "caution": "Some of these results are doubtful; see the notes after them.", "structure": {"cell": {"a": 3.681, "b": 14.044, "c": 9.741}, "sites": [["Cu", "4c", 0, 0.4585, 0.25], ["In", "4c", 0, 0.7368, 0.25], ["Hf", "4a", 0, 0, 0], ["S", "4c", 0, 0.0606, 0.25], ["S", "8f", 0, 0.377, 0.0483]], "relaxed_in": "r²SCAN", "starting_structure": "a calculated one from the Alexandria database"}, "values": {"band_gap_eV": 1.72, "gap_type": "indirect, but nearly direct", "valence_top_at": "near k = (0.07, 1, 0)", "conduction_bottom_at": "Γ", "least_direct_gap_eV": 1.74, "least_direct_gap_at": "Γ", "numerical_error_eV": 0.25, "quasiparticle_weight_at_valence_top": 0.73, "quasiparticle_weight_at_conduction_bottom": 0.76, "gap_between_the_same_states_in_r²SCAN_eV": 1.0, "gap_between_the_same_states_with_bare_exchange_eV": 7.5, "band_gap_with_spin_orbit_eV": 1.72, "least_direct_gap_with_spin_orbit_eV": 1.74}, "ground_state": {"method": "r²SCAN", "program": "dft", "energy_above_hull_meV_per_atom": 41, "band_gap_eV": 0.99, "band_gap_with_spin_orbit_eV": 0.98, "magnetic_order": "none"}, "notes_on_the_results": {"notes": ["Other k-points, in another valley or along a flat band, lie so near an edge in energy that whether the gap is direct is too close to tell. Taken at face value, the valence band is 0.02 eV lower at Γ than at a point near k = (0.07, 1, 0).", "In r²SCAN the valence-band top is at Γ, where G₀W₀'s band is too near its own top to tell which is higher.", "On 60 k-points, with the screening and the empty bands cut off at 100 eV, G₀W₀'s gap is an unconverged 1.45 eV between the final edge states. Extrapolating the mesh, from 24 and 60 points, changes that by +0.01 eV. The DFT code's own correction for the incomplete basis, taken from two further runs on that finer mesh, one without it and one with it and with the program's own choice of bands and screening cutoff, changes it by +0.26 eV. An edge lies between the mesh's points, where the correction is interpolated. The numerical error is about ±0.25 eV, mostly from the basis. The basis's share of that error isn't measured for this crystal, but is taken as 40% of the correction, and at least 0.25 eV.", "The compact d levels of Cu converge very slowly with the basis in GW, so where they form a band edge, the gap rests on the DFT code's correction for that basis, and may be off by a few tenths of an eV.", "Spin–orbit coupling changes r²SCAN's gap by under 0.02 eV.", "As is usual, this G₀W₀ takes only the self-energy's diagonal, and linearises the quasiparticle equation. The weights Z are from the runs without the basis correction.", "The DFT code gives the quasiparticle levels and their correction for the basis, and our own scripts extrapolate them in k-points and interpolate them onto a denser mesh of k-points."]}, "run_times": {"this_property": ["G₀W₀@r²SCAN quasiparticle energies with their ground state, 2 runs (12 atoms, 648 bands, 100 eV screening cutoff): 25 s (24 k-points) and 69 s (60 k-points) on 16 vCPUs (Intel Xeon).", "r²SCAN single point with band energies (12 atoms, 120 k-points, bands at 19 k-points): 19 s on 4 vCPUs (Intel Xeon).", "G₀W₀@r²SCAN quasiparticle energies without the basis correction, with their ground state (12 atoms, 60 k-points, 648 bands, 100 eV screening cutoff): 7.9 min on 4 vCPUs (Intel Xeon).", "G₀W₀@r²SCAN quasiparticle energies with the basis correction, with their ground state (12 atoms, 60 k-points, 412 bands, 100 eV screening cutoff): 7.5 min on 4 vCPUs (Intel Xeon).", "r²SCAN+SOC single point with band energies (12 atoms, 81 k-points, with a search for the band edges over many further k-points): 23 s on 16 vCPUs (Intel Xeon).", "Together these used 94 vCPU-minutes."]}}